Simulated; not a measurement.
{"formula": "CuGa3", "space_group": "Immm", "property": "optical response and colour of a metal", "method": {"name": "r²SCAN", "program": "dft", "known_error": "In our tests on 21 metals, its reflectance near 633 nm missed the measured one by 4 percentage points in the median, but by 19 to 28 in copper, TiN and AuAl₂, and in an earlier test by 38 in VN."}, "notes": ["The spectrum is that of independent particles, without local fields or spin–orbit coupling. The free electrons' damping isn't calculated, but taken as 0.1 eV. The transitions between bands are smeared by 0.1 eV, and their lifetimes, which would smooth peaks and dips, are left out.", "A reflectance is a flat surface's at normal incidence, and the colour is that of its mirror reflection in daylight. They and ε are means over polarisations. The film is free-standing and has that mean ε, and the sunlight is AM1.5G. The sphere is far smaller than the wavelength, and a value for a range is a mean over photon energy. The dip is the lowest clear local minimum from 390 to 750 nm, and its place is only rough.", "r²SCAN puts the filled d bands of Cu too high, so any transitions from them begin too low, in a true metal by some tenths of an eV.", "The lowest plasmon is taken as the first energy at which ε₁ rises through zero with an ε₂ under 2, or under 5 if that zero is sharp. The strongest peak of energy loss can lie far higher. Over 8 eV ε₁ often grazes zero, so the plasmon can be many eV wide, and another zero could have counted. Its energy hasn't been tested against measurement."], "structure": {"cell": {"a": 4.007, "b": 5.778, "c": 11.506}, "sites": [["Cu", "4i", 0, 0, 0.1659], ["Ga", "4g", 0, 0.2795, 0], ["Ga", "8l", 0, 0.2406, 0.3451]], "relaxed_in": "r²SCAN", "starting_structure": "a calculated one from the Alexandria database"}, "values": {"unscreened_plasma_energy_of_free_electrons_eV": 7.44, "least_unscreened_plasma_energy_over_polarisations_eV": 6.74, "polarisation_of_plasmon_and_onset": "along a", "lowest_plasmon_eV": 14.27, "interband_onset_eV": null, "reflectance_percent": {"450 nm": 82, "550 nm": 79, "633 nm": 73, "650 nm": 72}, "permittivity_at_633_nm": {"ε1": -19, "ε2": 38}, "dip_in_reflectance": {"wavelength_nm": 660, "reflectance_percent": 72}, "interband_ε2": {"0.5 eV": 138, "0.75 eV": 80, "1 eV": 60, "1.25 eV": 43, "1.5 eV": 33, "2 eV": 38, "3 eV": 9.2, "5 eV": 4.2}, "plasmonic_quality_−ε1/ε2_at_633_nm": 0.5, "colour_CIELAB": {"L*": 91, "a*": -2, "b*": -3, "C*": 4}, "sunlight_absorbed_by_an_opaque_piece_percent": 20, "daylight_through_a_10_nm_film_percent": 10, "width_of_hyperbolic_range_eV": 0.0, "absorption_of_a_small_sphere_in_water_um2_per_um3": {"400 to 700 nm": 6.3, "700 to 1350 nm": 2.3}, "mean_interband_ε2_from_800_to_2500_nm": 65}, "ground_state": {"method": "r²SCAN", "program": "dft", "energy_above_hull_meV_per_atom": 41, "magnetic_order": "none"}, "notes_on_the_results": {"notes": ["The free electrons' plasma energy is 7.44 eV (8.1 along a, 7.5 along b and 6.7 along c). The plasmon is given for light polarised along a, where the crystal conducts best. With the transitions between bands, the lowest plasmon lies at 14.27 eV, where that polarisation's ε₁ rises through zero and ε₂, with the free electrons' part, is 0.40.", "For light polarised along a, the ε₂ of the transitions between bands is already over 1 at 0.3 eV, the lowest energy that is looked at, so no onset is given. A clear window, in which it stays under 1 just above the plasmon, is looked for only where the plasmon lies under 5 eV.", "At 633 nm, depending on the polarisation, it reflects 70% along a, 73% along b and 75% along c, a contrast of 5 points.", "The absorption of a small sphere of it in water has no strong, clear peak between 0.5 and 5 eV, but rises to 119 μm² per μm³ by 5 eV. The sphere's plasmon needs ε₁ near −3.5 and a small ε₂."]}, "run_times": {"this_property": ["r²SCAN single point with independent-particle optics (8 atoms, 432 k-points, 102 bands, k·p interpolation between the k-points): 2.4 min on 4 vCPUs (AMD EPYC)."]}}